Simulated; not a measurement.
{"formula": "Ba2Pt2Ge", "space_group": "C2/c", "property": "electric field gradients and quadrupole couplings", "method": {"name": "r²SCAN", "program": "dft", "known_error": "These runs use's own PAW data, which differ from the ground state's."}, "notes": ["The gradients are for atoms at rest. Vzz is the tensor's principal value of largest size. A coupling is the size of eQVzz/h, for the isotope's tabulated quadrupole moment Q (Stone, IAEA, INDC(NDS)-0833, 2021).", "Spin–orbit coupling is left out, which can move the gradients at and beside Pt. In our tests it moved some heavy elements' by next to nothing, and Bi's in Bi₂Se₃ by over half.", "We haven't compared a gradient at Pt with measurement, so the known error doesn't cover it."], "caution": "Some of these results are doubtful; see the notes after them.", "structure": {"cell": {"a": 10.076, "b": 6.209, "c": 8.414, "beta": 101.97}, "sites": [["Ba", "8f", 0.1517, 0.1262, 0.1495], ["Pt", "8f", 0.1236, 0.3746, 0.5005], ["Ge", "4e", 0, 0.598, 0.25]], "relaxed_in": "r²SCAN", "starting_structure": "a calculated one from the Alexandria database"}, "values": {"sites": {"Ba": {"Vzz_1e21_V_per_m2": -15.2, "asymmetry": 0.91, "isotope": "137Ba", "quadrupole_coupling_size_MHz": 86.6, "highest_NQR_line_MHz": 48.9}, "Pt": {"Vzz_1e21_V_per_m2": 39.4, "asymmetry": 0.28, "Vzz_axis": "at 88° to its shortest bond (to Ge)"}, "Ge": {"Vzz_1e21_V_per_m2": 2.2, "asymmetry": 0.01, "isotope": "73Ge", "quadrupole_coupling_size_MHz": 10.4, "highest_NQR_line_MHz": 1.73}}}, "ground_state": {"method": "r²SCAN", "program": "dft", "energy_above_hull_meV_per_atom": 136, "magnetic_order": "none"}, "notes_on_the_results": {"notes": ["By Löwdin's projections in the DFT code, Pt's d orbitals hold 9.05 electrons, and dxy + dx²−y² − (dxz + dyz)/2 − dz² is −0.15, with z along the axis of Vzz. These counts move charge from anions to cations, so they compare only between sites with like neighbours, and to about 0.03 electron. A positive imbalance makes Vzz more positive, but uneven p orbitals, which aren't counted, often outweigh it.", "The gradient at Pt is what is left of large parts that cancel.", "At Ba and Ge, a coarser mesh of k-points may change the gradient by up to a quarter, or by 0.04 × 10²¹ V/m² where it is small.", "Where the asymmetry is near 1, Vzz's sign and axis say little."]}, "run_times": {"this_property": ["r²SCAN single point with electric field gradients (10 atoms, 1,568 k-points): 91 s on 16 vCPUs (Intel Xeon).", "r²SCAN single point with electric field gradients on a coarser k-mesh as a check (10 atoms, 726 k-points): 3.7 min on 4 vCPUs (Intel Xeon).", "r²SCAN single point (10 atoms, 384 k-points): 23 s on 16 vCPUs (Intel Xeon).", "Together these used 45 vCPU-minutes."]}}